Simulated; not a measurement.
{"title": "H* + H* → H₂(g), with both atoms from the first of two neighbouring top atoms that aren't dimerised (SiH–H and SiH–H) on H-covered Ge(001)-2×1, with its top layer of Si", "sort": "recombinative desorption", "process": "epitaxy on Ge from the vapour, or its doping, pretreatment or contamination", "equation": "H* + H* → H₂(g)", "surface": "H-covered Ge(001)-2×1, with its top layer of Si: rows of dimers, of which one in eight is opened into two units like those of the dihydride. Each dangling bond bears H. The site is two neighbouring top atoms that aren't dimerised (Si and Si), which each bear H. Each also has an outer H. In this step both atoms leave the first. A later move of H from the second, which would give a monohydride dimer, wasn't sought. In the equation, * marks a group on the surface.", "series": [{"series": "recombinative desorption, as the site changes (reaction: H* + H* → H₂(g); crystal: Ge; face: (001)-2×1; cover of the other sites: H; top layers: with its top layer of Si)", "what_changes": "the site", "here": "with both atoms from the first of two neighbouring top atoms that aren't dimerised (SiH–H and SiH–H)"}, {"series": "recombinative desorption, as the top layers change (reaction: H* + H* → H₂(g); crystal: Ge; face: (001)-2×1; cover of the other sites: H; site: two neighbouring top atoms that aren't dimerised, of which only the first reacts)", "what_changes": "the top layers", "here": "with its top layer of Si, with both atoms from the first of two neighbouring top atoms that aren't dimerised (SiH–H and SiH–H)"}, {"series": "recombinative desorption, as the reaction changes (crystal: Ge; face: (001)-2×1; cover of the other sites: H; site: two neighbouring top atoms that aren't dimerised, of which only the first reacts; top layers: with its top layer of Si)", "what_changes": "the reaction", "here": "H* + H* → H₂(g), with both atoms from the first of two neighbouring top atoms that aren't dimerised (SiH–H and SiH–H)"}], "method": {"slab": "The slab has 7 atomic layers, and was built at the bulk's r²SCAN+rVV10 lattice constants. Its lowest two layers are held, as is the underside's ending of H. The top's reconstruction and cover were chosen, and weren't tested against others. For this record DFT relaxed all but the 64 held atoms of the slab's 162 (Ge₉₆Si₁₆H₅₀), in a periodic cell of 16.00 by 16.00 Å at 90° (2.56 nm²) that is 25 Å high.", "dft": "Plane-wave PAW DFT in our DFT code, with a cutoff of 510 eV (around which the plane waves fade out), the single k-point (0.25, 0.25), Gaussian smearing of 0.02 eV and a dipole correction. Each gas is one molecule in a box, at the same cutoff. Structures were converged on r²SCAN+rVV10's own forces, to 0.03 eV/Å unless a doubt says otherwise, by our optimiser, in which a learned potential only chooses the next point. Each energy is then a single point with a search for lower electronic states, magnetic ones included. The values in HSE06-D3(BJ), rev-vdW-DF2, RPBE and ωB97M-V are such single points on r²SCAN+rVV10's structures, and not those methods' own minima or saddles. RPBE has no dispersion term, so can put a state that dispersion binds, as it does a large adsorbed molecule, far too high.", "search": "Paths were searched with the potential PET-MAD (PET-MAD-S 1.6, learned from r²SCAN without spin), with D3(BJ) added. From 1 choice of reacting atoms it relaxed 102 poses with the bonds half made, tried to climb from 8 of them to saddles, and drove the bonds from 10 other starts, and found 18 paths, repeats included. 2 of the lowest paths were then tried in DFT. The record gives one that runs downhill from the gas if there is one, and otherwise the lowest, preferring those without side reactions. Each saddle has a negative curvature in DFT, and was followed down on both sides. A lower path, or another reaction altogether, may exist.", "clusters": "A value “on a cluster” is the slab's in ωB97M-V, plus the named method's less ωB97M-V's on H12Ge2Si2, which is cut from each structure around the reacting atoms, with H on its 8 cut bonds. A gas is its own cluster. Those runs are our DFT code's, all-electron and scalar-relativistic, with the functionals in x2c-TZVPPall with added diffuse functions, and with no counterpoise correction. CCSD(T) is on restricted Hartree–Fock orbitals, with a frozen core and frozen natural orbitals, in x2c-TZVPPall, and MP2 adds the step to x2c-QZVPPall with diffuse functions, without extrapolating. Whatever the cluster leaves out, such as most of a molecule's binding by dispersion, stays the hybrid's. As a test of the cut, the change from r²SCAN+rVV10 to ωB97M-V in the reaction energy differs by 0.13 eV between cluster and slab, or 7% of that value.", "zero_point_terms": "They are harmonic, from the vibrations of 6 atoms at and around the reacting bonds, with all the others held. Each is for r²SCAN+rVV10's own states, and needn't suit a method whose value is between others.", "warnings": "The optimiser's points go through the program's interface for dynamics, which can warn of a trajectory's energy whenever the search jumps to an unrelated structure. A real change of electronic state at a given structure shows against its single point, and is then listed as a doubt."}, "known_errors": ["This sort of step missed our check against measurements. Against 6 measured barriers to the desorption of H₂ from Si, Ge and diamond, and of HCl and HBr from Ge, with zero-point terms added and the lowest of our mechanisms for each, r²SCAN+rVV10 was off by 0.33 eV on average (15% of their mean size), and too high in 4. On the same structures the error was 0.34 eV (15%) in HSE06-D3(BJ), 0.43 eV (19%) in rev-vdW-DF2, 0.49 eV (21%) in RPBE. Of 8 differences over 0.3 eV between those cases, r²SCAN+rVV10 had the right sign in 8, and was off by 0.63 eV (39%) on average. Most of the references rest on desorption peaks with an assumed prefactor, and are uncertain by about 15%. The largest misses, on diamond, are each for one mechanism. ", "In 94 random steps of this kind, a second search with two to four times the tries found a path more than 0.1 eV lower, or one with no barrier, in 6, where barriers averaged 1.0 eV. Six slower ones hadn't ended, and neither search can find a mechanism that wasn't among its routes.", "On our structures, mostly of non-metals, VASP's single points repeated 133 of r²SCAN+rVV10's barriers to 0.008 eV on average (1% of their mean size), and 159 reaction energies to 0.012 eV (1%). A finer k-mesh moved such values by under 0.01 eV on average (under 1%), and by 0.17 eV at most.", "Energies are electronic ones, extrapolated to no smearing, with no zero-point, thermal or entropy terms and no spin–orbit coupling. They hold for this slab and coverage, and the slab's size wasn't varied for this case."], "doubts": ["Some of these results are doubtful; see the notes after them."], "reacting_bonds": {"site_and_mechanism": "both atoms leave one Si atom", "bonds_to_form": ["H145–H161"], "bonds_to_break": ["Si11–H145", "Si11–H161"]}, "outcome": "One saddle was found on the path.", "values": [{"quantity": "barrier, for a part of the step", "definition": "The energy of the saddle less that of the surface before the step.", "eV": {"r²SCAN+rVV10": 1.99, "CCSD(T) on a cluster": 2.17, "HSE06-D3(BJ)": 2.02, "rev-vdW-DF2": 1.86, "RPBE": 1.9, "ωB97M-V": 2.11}, "agreement": "The slab's 4 methods with dispersion span 0.25 eV, or 13% of r²SCAN+rVV10's value.", "zero_point_term_to_add_eV": {"r²SCAN+rVV10": -0.11}}, {"quantity": "reverse barrier, for a part of the step", "definition": "The energy of the saddle less that of the path's end.", "eV": {"r²SCAN+rVV10": 0.27, "CCSD(T) on a cluster": 0.31, "HSE06-D3(BJ)": 0.33, "rev-vdW-DF2": 0.44, "RPBE": 0.49, "ωB97M-V": 0.26}, "agreement": "The slab's 4 methods with dispersion span 0.18 eV, or 67% of r²SCAN+rVV10's value.", "zero_point_term_to_add_eV": {"r²SCAN+rVV10": 0.03}}, {"quantity": "reaction energy", "definition": "The energy of the products apart less that of the surface before the step. It's negative where the step releases energy. The surface after was relaxed from this path's end, and may not be in its lowest form.", "eV": {"r²SCAN+rVV10": 1.77, "CCSD(T) on a cluster": 1.94, "HSE06-D3(BJ)": 1.78, "rev-vdW-DF2": 1.47, "RPBE": 1.34, "ωB97M-V": 1.94}, "agreement": "The slab's 4 methods with dispersion agree on the sign, and span 0.47 eV, or 27% of r²SCAN+rVV10's value. RPBE, without dispersion, has the same sign as r²SCAN+rVV10.", "zero_point_term_to_add_eV": {"r²SCAN+rVV10": -0.19}}, {"quantity": "reaction energy before anything leaves", "definition": "The energy of the path's end less that of the surface before the step.", "eV": {"r²SCAN+rVV10": 1.72, "CCSD(T) on a cluster": 1.86, "HSE06-D3(BJ)": 1.69, "rev-vdW-DF2": 1.42, "RPBE": 1.41, "ωB97M-V": 1.85}, "agreement": "The slab's 4 methods with dispersion agree on the sign, and span 0.43 eV, or 25% of r²SCAN+rVV10's value. RPBE, without dispersion, has the same sign as r²SCAN+rVV10.", "zero_point_term_to_add_eV": {"r²SCAN+rVV10": -0.14}}, {"quantity": "desorption energy of what leaves", "definition": "The energy of the products apart less that of the path's end. It includes the surface's relaxation afterwards, and no barrier to it was searched for.", "eV": {"r²SCAN+rVV10": 0.05, "CCSD(T) on a cluster": 0.08, "HSE06-D3(BJ)": 0.09, "rev-vdW-DF2": 0.05, "RPBE": -0.07, "ωB97M-V": 0.09}, "agreement": "The slab's 4 methods with dispersion agree on the sign, and span 0.04 eV. RPBE, without dispersion, has the opposite sign to r²SCAN+rVV10.", "zero_point_term_to_add_eV": {"r²SCAN+rVV10": -0.05}}], "notes": ["Where two minima follow each other on the path, the saddle between them wasn't located. They can differ in conformation or in bonding.", "No rate is given, since the barrier or the vibrations that were calculated don't support one."], "states": {"about": "All of these are r²SCAN+rVV10's, unless a key names another method. An atom's number is its place in the cell, and a bonded neighbour is any atom within about 1.3 times the sum of the covalent radii, which at a saddle can be a mere contact. Energies count from the surface before the step, with any arriving gas far away. An imaginary wavenumber is from DFT's curvature along a direction that the optimiser's model gave, so its size is a lower limit. Stiff vibrations are the harmonic ones above 1300 cm⁻¹, of the atoms around the reacting bonds alone. Bader's charges are left out where their basins were doubtful, and on a slab with covalent bonds between like atoms, where their signs can mislead. Löwdin's are on another scale, and are too positive by the electrons that their orbitals miss, as their mean shows. A slab's gap and edges are those of the whole thin slab at its k-points, surface states and underside included, so they aren't the material's own. Those points omit Γ, so they can overstate even the slab's gap, and serve only to compare states. Where a molecule has no bound empty level, its LUMO is a state of its box. The dipole is the whole cell's, and is positive where its positive end is on top.", "in_order": [{"state": "the surface before the step", "is": "a minimum", "energy_eV": 0.0, "lengths_Å": {"H145–H161": 2.4, "Si11–H145": 1.49, "Si11–H161": 1.49}, "stiff_vibrations_per_cm": [2156, 2157, 2196], "bonded_neighbours_Å": {"Si11": "H161 1.49, H145 1.49, Ge23 2.41, Ge27 2.41", "H145": "Si11 1.49", "H161": "Si11 1.49"}, "loewdin_charges_e": {"Si11": 0.31, "H145": -0.07, "H161": -0.06, "mean of all atoms": 0.03}, "gap_eV": {"r²SCAN+rVV10": 1.67, "HSE06-D3(BJ)": 2.08}, "band_edges_from_the_vacuum_eV": {"r²SCAN+rVV10": {"highest_filled": -5.11, "lowest_empty": -3.44}, "HSE06-D3(BJ)": {"highest_filled": -5.3, "lowest_empty": -3.23}}, "dipole_e_Å": 0.2}, {"state": "the path's start", "is": "a minimum", "energy_eV": 0.0, "lengths_Å": {"H145–H161": 2.4, "Si11–H145": 1.49, "Si11–H161": 1.49}}, {"state": "the saddle", "is": "a saddle", "energy_eV": 1.99, "lengths_Å": {"H145–H161": 1.03, "Si11–H145": 1.67, "Si11–H161": 1.58}, "angles_deg": {"Si11–H145–H161": 67, "Si11–H161–H145": 76}, "imaginary_wavenumber_per_cm": 714, "stiff_vibrations_per_cm": [1671, 1936, 2145], "bonded_neighbours_Å": {"Si11": "H161 1.58, H145 1.67, Ge23 2.44, Ge27 2.44", "H145": "Si11 1.67", "H161": "Si11 1.58"}, "loewdin_charges_e": {"Si11": 0.01, "H145": 0.1, "H161": 0.09, "mean of all atoms": 0.03}, "gap_eV": {"r²SCAN+rVV10": 1.65, "HSE06-D3(BJ)": 2.06}, "dipole_e_Å": 0.2}, {"state": "intermediate 1", "is": "a minimum", "energy_eV": 1.97, "lengths_Å": {"H145–H161": 0.86, "Si11–H145": 1.8, "Si11–H161": 1.7}}, {"state": "the path's end", "is": "a minimum", "energy_eV": 1.72, "lengths_Å": {"H145–H161": 0.74, "Si11–H145": 3.87, "Si11–H161": 3.2}, "stiff_vibrations_per_cm": [1614, 4369], "bonded_neighbours_Å": {"Si11": "H162 1.74, Ge27 2.46, Ge23 2.47", "H145": "H161 0.74", "H161": "H145 0.74"}, "loewdin_charges_e": {"Si11": 0.07, "H145": 0.03, "H161": 0.03, "mean of all atoms": 0.03}, "gap_eV": {"r²SCAN+rVV10": 1.47, "HSE06-D3(BJ)": 1.93}, "dipole_e_Å": 0.13, "other_bonds_since_the_reactants": "Si11–H162 formed"}, {"state": "the surface after the step", "is": "a minimum", "stiff_vibrations_per_cm": [1603], "bonded_neighbours_Å": {"Si11": "H162 1.75, Ge23 2.46, Ge27 2.47"}, "loewdin_charges_e": {"Si11": 0.07, "mean of all atoms": 0.03}, "gap_eV": {"r²SCAN+rVV10": 1.46, "HSE06-D3(BJ)": 1.92}, "band_edges_from_the_vacuum_eV": {"r²SCAN+rVV10": {"highest_filled": -5.05, "lowest_empty": -3.59}, "HSE06-D3(BJ)": {"highest_filled": -5.24, "lowest_empty": -3.32}}, "dipole_e_Å": 0.13, "other_bonds_since_the_reactants": "Si11–H162 formed"}, {"state": "the leaving gas", "is": "a molecule of H₂", "lengths_Å": {"H145–H161": 0.74}, "stiff_vibrations_per_cm": [4428], "bonded_neighbours_Å": {"H145": "H161 0.74", "H161": "H145 0.74"}, "loewdin_charges_e": {"H145": 0.04, "H161": 0.04, "mean of all atoms": 0.04}, "homo_lumo_gap_eV": {"r²SCAN+rVV10": 10.91, "HSE06-D3(BJ)": 11.48}}]}, "structures": {"about": "Positions in Å of the reacting groups and the atoms that hold them, with the vacuum along +z. The slab is periodic in its plane, so two bonded atoms may be printed a cell apart. The minima and saddles are r²SCAN+rVV10's.", "the path's start": "Si11 7.90 8.00 15.40; Ge23 8.08 5.99 14.08; Ge27 8.08 10.01 14.08; H145 6.52 8.00 15.98; H161 8.85 8.00 16.54; H162 11.14 8.00 16.54", "the saddle": "Si11 8.27 8.00 15.47; Ge23 8.07 6.00 14.09; Ge27 8.07 10.00 14.09; H145 6.61 8.00 15.31; H161 6.92 8.00 16.29; H162 11.20 8.00 16.57", "the path's end": "Si11 8.27 8.01 15.66; Ge23 8.12 6.08 14.13; Ge27 8.12 9.92 14.12; H145 5.62 5.55 17.07; H161 6.17 6.06 17.08; H162 10.01 8.00 15.70"}, "notes_on_the_results": {"doubts": ["Si11–H145 and Si11–H161 parted between intermediate 1 and the path's end, where no saddle was located, so the saddles given are those of other parts of the step."]}, "run_times": ["relaxations with the learned potential PET-MAD and D3(BJ) (162 atoms): 28 s on 8 vCPUs (AMD EPYC).", "search for the step's paths with the learned potential PET-MAD and D3(BJ) (162 atoms): 1,589 s on 16 vCPUs (Intel Xeon).", "r²SCAN+rVV10 relaxation in our DFT code, with the learned potential PET-MAD choosing the steps, 2 runs (160 to 162 atoms): 124 to 148 s each on 16 vCPUs (AMD EPYC, Intel Xeon).", "r²SCAN+rVV10 single point in our DFT code, with a search for lower electronic states, 7 runs (160 to 162 atoms): 183 to 742 s each on 16 vCPUs (AMD EPYC).", "r²SCAN+rVV10 search for saddles and their ends in our DFT code, with the learned potential PET-MAD choosing the steps (162 atoms): 4,964 s on 16 vCPUs (AMD EPYC).", "r²SCAN+rVV10 relaxation of a molecule in our DFT code, with the learned potential PET-MAD choosing the steps (2 atoms): 19 s on 8 vCPUs (AMD EPYC).", "r²SCAN+rVV10 single point of a molecule in our DFT code, with a search for lower electronic states (2 atoms): 23 s on 8 vCPUs (AMD EPYC).", "rev-vdW-DF2 single point of a molecule in our DFT code, with a search for lower electronic states (2 atoms): 12 s on 8 vCPUs (Intel Xeon).", "RPBE single point of a molecule in our DFT code, with a search for lower electronic states (2 atoms): 7 s on 8 vCPUs (Intel Xeon).", "HSE06-D3(BJ) single point of a molecule in our DFT code, with a search for lower electronic states (2 atoms): 11 s on 8 vCPUs (Intel Xeon).", "ωB97M-V single point of a molecule in our DFT code, with a search for lower electronic states (2 atoms): 42 s on 8 vCPUs (Intel Xeon).", "rev-vdW-DF2 single point in our DFT code, with a search for lower electronic states (162 atoms): 170 s on 16 vCPUs (AMD EPYC).", "RPBE single point in our DFT code, with a search for lower electronic states (162 atoms): 156 s on 16 vCPUs (AMD EPYC).", "HSE06-D3(BJ) single point in our DFT code, with a search for lower electronic states (162 atoms): 33 s on one H200.", "ωB97M-V single point in our DFT code, with a search for lower electronic states (162 atoms): 101 s on one H200.", "rev-vdW-DF2 single points on 3 structures in our DFT code, with a search for lower electronic states (162 atoms): 563 s on 16 vCPUs (AMD EPYC).", "RPBE single points on 3 structures in our DFT code, with a search for lower electronic states (162 atoms): 456 s on 16 vCPUs (AMD EPYC).", "HSE06-D3(BJ) single points on 3 structures in our DFT code, with a search for lower electronic states (162 atoms): 104 s on one H200.", "ωB97M-V single points on 3 structures in our DFT code, with a search for lower electronic states (162 atoms): 344 s on one H200.", "r²SCAN+rVV10 force constants by finite differences in our DFT code, 4 runs (160 to 162 atoms): 1,295 to 2,070 s each on 16 vCPUs (Intel Xeon).", "r²SCAN+rVV10 force constants by finite differences in our DFT code (2 atoms): 32 s on 8 vCPUs (Intel Xeon).", "single points of a molecule or a capped cluster in HSE06-D3(BJ), ωB97M-V, r²SCAN+rVV10, in a triple-zeta basis, in our DFT code, 5 runs (2 to 16 atoms): 5 to 15 s each on 8 vCPUs (AMD EPYC, Intel Xeon).", "CCSD(T) of a molecule or a capped cluster in a triple-zeta basis, with MP2 in a quadruple-zeta one, in our DFT code, 4 runs (14 to 16 atoms): 39 to 54 s each on 16 vCPUs (AMD EPYC).", "CCSD(T) of a molecule or a capped cluster in a triple-zeta basis, with MP2 in a quadruple-zeta one, in our DFT code (2 atoms): 6 s on 8 vCPUs (AMD EPYC)."]}